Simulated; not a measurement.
{"formula": "CsRb3I4", "space_group": "Cmmm", "property": "electric field gradients and quadrupole couplings", "method": {"name": "r²SCAN+rVV10", "program": "dft", "known_error": "In our tests on 74 crystals, 83 quadrupole couplings of various elements lay typically 10% from the measured ones, and within 25% four times in five, though small ones can be far off."}, "notes": ["The gradients are for atoms at rest. Vzz is the tensor's principal value of largest size. A coupling is the size of eQVzz/h, for the isotope's tabulated quadrupole moment Q (Stone, IAEA, INDC(NDS)-0833, 2021). A site's number counts its element's sites in the structure's order.", "Spin–orbit coupling is left out, which can move the gradients at and beside I. In our tests it moved some heavy elements' by next to nothing, and Bi's in Bi₂Se₃ by over half.", "The remaining notes are on the crystal's structure and ground state.", "The gap of a halide in r²SCAN+rVV10 is typically 25 to 35% too narrow, by our tests.", "With spin–orbit coupling a gap in r²SCAN+rVV10 is usually too narrow, so it needn't be nearer the real one than the gap without."], "caution": "Some of these results are doubtful; see the notes after them.", "structure": {"cell": {"a": 10.48, "b": 14.8, "c": 5.225}, "sites": [["Cs", "2a", 0, 0, 0], ["Rb", "2b", 0.5, 0, 0], ["Rb", "4f", 0.25, 0.25, 0.5], ["I", "4h", 0.2601, 0, 0.5], ["I", "4i", 0, 0.2549, 0]], "relaxed_in": "r²SCAN+rVV10", "starting_structure": "a calculated one from the Alexandria database"}, "values": {"sites": {"Cs": {"Vzz_1e21_V_per_m2": 0.82, "asymmetry": 0.88, "isotope": "133Cs", "quadrupole_coupling_size_MHz": 0.068, "highest_NQR_line_MHz": 0.013}, "Rb1": {"Vzz_1e21_V_per_m2": -0.35, "asymmetry": 0.86, "isotope": "87Rb", "quadrupole_coupling_size_MHz": 1.12, "highest_NQR_line_MHz": 0.626}, "Rb2": {"Vzz_1e21_V_per_m2": -0.48, "asymmetry": 0.9, "isotope": "87Rb", "quadrupole_coupling_size_MHz": 1.56, "highest_NQR_line_MHz": 0.877}, "I1": {"Vzz_1e21_V_per_m2": 2.26, "asymmetry": 0.08, "Vzz_axis": "along b (towards a neighbouring Rb)", "isotope": "127I", "quadrupole_coupling_size_MHz": 37.6, "highest_NQR_line_MHz": 11.3}, "I2": {"Vzz_1e21_V_per_m2": -2.25, "asymmetry": 0.08, "Vzz_axis": "along b (along its bonds to Cs and Rb)", "isotope": "127I", "quadrupole_coupling_size_MHz": 37.5, "highest_NQR_line_MHz": 11.2}}}, "ground_state": {"method": "r²SCAN+rVV10", "program": "dft", "energy_above_hull_meV_per_atom": 13, "magnetic_order": "none"}, "notes_on_the_results": {"notes": ["By Löwdin's projections, I1's p orbital along the axis of Vzz holds 1.89 electrons, and the two across it 1.87 each on average; I2's p orbital along the axis of Vzz holds 1.88 electrons, and the two across it 1.91 each on average. These counts move charge from anions to cations, so they compare only between sites with like neighbours, and to about 0.03 electron. In our tests an imbalance of under 0.2 electron followed the gradient poorly.", "Where the asymmetry is near 1, Vzz's sign and axis say little."]}, "run_times": {"this_property": ["r²SCAN+rVV10 single point with electric field gradients (8 atoms, 96 k-points): 30 s on 4 vCPUs (Intel Xeon).", "r²SCAN+rVV10 single point (8 atoms, 96 k-points): 59 s on 4 vCPUs (Intel Xeon).", "Together these used 5.9 vCPU-minutes."]}}